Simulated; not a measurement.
{"formula": "KPrP4O12", "space_group": "P2_1", "property": "piezoelectric response", "method": {"name": "r²SCAN, from the Berry phases and stresses of strained cells, the Born charges and the vibrations at Γ, at 0 K", "program": "our DFT code", "known_error": "In our tests of r²SCAN on three crystals like wurtzite, d₃₃ was 2 to 20% from the measured one, and a soft crystal's coefficients, or those whose electrons' and atoms' parts largely cancel, can be much further off; none of those tests used our PAW files with 4f in the core."}, "notes": ["The coefficients are the independent ones of one domain, in Voigt's notation, with x along a and y in the plane of a and b. e is for a held strain, and d for a free crystal. Both change sign in the inverted crystal.", "The remaining notes are on the crystal's structure and ground state.", "Pr is calculated as trivalent, with its 4f electrons held in the core, so their moment and levels are left out. Its PAW file is pslibrary's, regenerated with an added f projector that was set by agreement with VASP.", "Pr's filled 4f level can really lie above the anions' bands, and narrow the gap greatly.", "The gap in r²SCAN is usually too narrow, unless a real 4f level lies inside it."], "values": {"largest_longitudinal_e_C_per_m2": 0.33, "largest_longitudinal_d_pC_per_N": 4.4, "largest_shear_d_pC_per_N": 5.6, "size_of_hydrostatic_d_pC_per_N": 4.0, "largest_longitudinal_g_mV_m_per_N": 71.5, "largest_thickness_coupling_k2_percent": 2.0, "largest_shear_thickness_coupling_k2_percent": 1.3, "largest_clamped_film_e31f_C_per_m2": 0.22, "largest_harvesting_figure_GPa": 0.81, "e_C_per_m2": {"e14": -0.11, "e16": 0.04, "e21": -0.13, "e22": -0.33, "e23": 0.03, "e25": -0.12, "e34": -0.08, "e36": -0.04}, "d_pC_per_N": {"d14": -3.8, "d16": 0.6, "d21": -1.9, "d22": -4.4, "d23": 2.3, "d25": -3.5, "d34": -3.0, "d36": -1.3}, "elastic_constants_GPa": {"C11": 83.7, "C12": 15.9, "C13": 35.2, "C22": 89.8, "C23": 27.8, "C33": 96.5, "C44": 28.5, "C55": 50.6, "C66": 40.3, "C15": -6.9, "C25": -10.1, "C35": -0.4, "C46": -3.0}}, "structure": {"cell": {"a": 7.317, "b": 8.514, "c": 8.06, "beta": 92.02}, "sites": [["K", "2a", 0.2301, -0.0111, 0.2797], ["Pr", "2a", 0.2654, 0.3043, 0.7573], ["P", "2a", 0.0664, 0.9275, 0.9001], ["P", "2a", 0.1223, 0.5577, 0.3965], ["P", "2a", 0.3972, 0.7268, 0.8946], ["P", "2a", 0.4983, 0.9521, 0.6196], ["O", "2a", 0.039, 0.7113, 0.3495], ["O", "2a", 0.0442, 0.423, 0.2742], ["O", "2a", 0.0621, 0.3956, 0.9646], ["O", "2a", 0.1097, 0.5, 0.5697], ["O", "2a", 0.1848, 0.0681, 0.9253], ["O", "2a", 0.1869, 0.7737, 0.8698], ["O", "2a", 0.3304, 0.0512, 0.612], ["O", "2a", 0.3312, 0.5653, 0.3456], ["O", "2a", 0.417, 0.5674, 0.822], ["O", "2a", 0.4592, 0.7567, 0.0699], ["O", "2a", 0.4707, 0.3505, 0.5273], ["O", "2a", 0.4916, 0.3501, 0.2145]], "relaxed_in": "r²SCAN", "starting_structure": "a measured one from the Crystallography Open Database"}, "ground_state": {"method": "r²SCAN", "program": "our DFT code", "energy_above_hull_meV_per_atom": 0, "magnetic_order_without_4f_moments": "none"}, "notes_on_the_results": {"notes": ["The longitudinal e is largest in size along b, at −0.33 C/m². Of that, +0.05 comes from the electrons with the atoms held, and −0.38 from the atoms' shifts.", "A plate's most nearly longitudinal thickness vibration has a coupling k² of up to 2.0%, with the plate's normal along b. Along it, the static permittivity with the cell held is 6.7, and the stiffness against stretching is 90 GPa. A shear thickness vibration's k² is up to 1.3%, with the normal along (x, y, z) = (0.00, 0.68, 0.73). Its motion is along (x, y, z) = (0.26, 0.74, −0.62), with an e of 0.15 C/m² in size and a stiffness at zero field of 31.5 GPa. The static permittivity along that normal is 6.4.", "In a film that its substrate holds in the plane, the transverse coefficient e₃₁,f, which is the charge on its faces for a stretch in the plane, is up to 0.22 C/m² in size, with the film's normal along b. With that normal, e₃₁,f is +0.22 C/m² for a stretch along (x, y, z) = (−0.48, 0.00, 0.88), against −0.15 for one across that. Of the +0.22, +0.02 comes from the electrons with the atoms held, and +0.20 from the atoms' shifts, to which the vibration at 66 cm⁻¹ (41% O, 29% K and 20% P, by kinetic energy) gives +0.16. The harvesting figure e₃₁,f²/ε is up to 0.81 GPa, with the normal along (x, y, z) = (−0.71, 0.60, 0.36), where the film's relative permittivity is 6.6.", "In size, the largest longitudinal d is 4.4 pC/N, along b. The largest voltage coefficient g of a plate with electrodes on its faces, which is d over the free crystal's permittivity, both along its normal, is 71.5 mV m/N, along b. The largest shear coefficient of any cut is 5.6 pC/N in size, with the field along (x, y, z) = (−0.24, 0.81, 0.54), and the shear in a plane that contains the field. The hydrostatic coefficient, which is the polarisation that an equal pressure on all sides gives, is 4.0 pC/N in size. For a field along the polar axis, in whichever sense gives the larger result, the least of the three principal strain coefficients is −2.9 pC/N."]}, "run_times": {"this_property": ["Our DFT code, r²SCAN DFPT Γ-point phonons, permittivity and Born charges with their ground state (36 atoms, 24 k-points): 40 min on 16 vCPUs (Intel Xeon).", "Our DFT code, r²SCAN single point with Berry-phase polarisation, 9 runs (36 atoms, 36 k-points): 8 to 14 s each on 16 vCPUs (AMD EPYC), summing to 92 s.", "Together these used 11 vCPU-hours."]}}